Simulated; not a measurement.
{"formula": "SbICl6", "space_group": "P-1", "property": "spin–orbit splittings at the band edges", "method": {"name": "r²SCAN with spin–orbit coupling", "program": "dft", "known_error": "In our tests on 11 semiconductors with no atom heavier than tellurium, r²SCAN's split-off energies were typically 5% under the measured ones (in Carrier and Wei, arXiv:cond-mat/0403409), while its gaps are usually too narrow, and its spin splittings have had only one test against measurement (Sakano et al., arXiv:1205.3005)."}, "notes": ["The bands, and so the gap, were made self-consistent with spin–orbit coupling, with no atom moved.", "The crystal has an inversion, which with time reversal keeps every level twofold, so no band's spins are split.", "Coordinates of k are in the reciprocal axes of the conventional cell.", "The remaining notes are on the crystal's structure and ground state.", "The gap of a halide in r²SCAN+rVV10 is typically 25 to 35% too narrow, by our tests.", "With spin–orbit coupling a gap in r²SCAN+rVV10 is usually too narrow, so it needn't be nearer the real one than the gap without."], "caution": "The crystal's structure or ground state is in some doubt; see the notes after the results.", "structure": {"cell": {"a": 6.538, "b": 7.08, "c": 6.817, "alpha": 105.85, "beta": 93.8, "gamma": 120.81}, "sites": [["Sb", "1a", 0, 0, 0], ["I", "1g", 0, 0.5, 0.5], ["Cl", "2i", 0.1433, 0.7247, 0.8989], ["Cl", "2i", 0.2328, 0.2083, 0.7959], ["Cl", "2i", 0.346, 0.2343, 0.2897]], "relaxed_in": "r²SCAN+rVV10", "starting_structure": "a calculated one from the Alexandria database"}, "values": {"r²SCAN_gap_without_the_coupling_eV": 1.53, "r²SCAN_gap_with_the_coupling_eV": 1.35, "valence_top_at": "zone-boundary point k = (0.5, −0.5, 0)", "conduction_bottom_at": "Γ", "valence_spin_splitting_meV": 0, "valence_spin_splitting_coefficient_α_eV_Å": 0, "conduction_spin_splitting_meV": 0, "conduction_spin_splitting_coefficient_α_eV_Å": 0}, "ground_state": {"method": "r²SCAN+rVV10", "program": "dft", "energy_above_hull_meV_per_atom": 38, "magnetic_order": "none"}, "notes_on_the_results": {"notes": ["Without the coupling, neither edge is a threefold level that lies clear of the other bands, so no split-off energy is given.", "The remaining notes are on the crystal's structure and ground state.", "The crystal's relaxation moved far from the starting structure."]}, "run_times": {"this_property": ["r²SCAN single point (8 atoms, 48 k-points): 9 s on 4 vCPUs (Intel Xeon).", "r²SCAN single point (8 atoms, 180 k-points): 6 s on 16 vCPUs (Intel Xeon).", "r²SCAN single point with band energies (8 atoms, 48 k-points, bands at 142 k-points): 12 s on 16 vCPUs (Intel Xeon).", "r²SCAN single point with band energies (8 atoms, 48 k-points, bands at 23 k-points): 12 s on 4 vCPUs (Intel Xeon).", "r²SCAN+SOC single point with band energies (8 atoms, 48 k-points, with a search for the band edges over many further k-points): 21 s on 16 vCPUs (Intel Xeon).", "Together these used 12 vCPU-minutes."]}}